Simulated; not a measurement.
{"formula": "KMgFe2Cl8", "space_group": "C2/m", "property": "relaxed structure and formation energy", "method": {"name": "r²SCAN+U+rVV10 (U = 2.5 eV on Fe)", "program": "dft", "known_error": "On oxides and halides with a U in our tests, it missed measured formation enthalpies by 0.03 eV per atom and volumes by 2% on average. Its competing phases and elements may have used any of our builds. Put on one zero, their energies agreed within 0.13 meV per atom in nine of ten, but about one magnetic run in fifty ended in another state."}, "notes": ["A learned potential took the relaxation's first steps, and DFT finished it. No distortion of lower symmetry was looked for, except any that an order of spins or orbitals brings, so the crystal may be unstable against one.", "The hull is built from a list of measured and predicted phases of these elements, in the same method. Most of those were relaxed by a learned potential and then loosely by DFT, which in a few left the potential's cell as it was.", "The energies of the metals with a U, and of O₂, F₂ and Cl₂, each have a shift that is fitted to measured formation enthalpies.", "The states at the Fermi level are averaged over about 0.1 eV.", "A label such as Cl1 counts that element's sites, in the structure's order.", "The formation energy is relative to bcc K, hcp Mg, Fe's fitted energy and Cl₂'s fitted energy.", "Our list of phases has no other structure of this formula, so none was compared.", "r²SCAN+U+rVV10 can choose the wrong magnetic order, or give one to a crystal that really has none."], "caution": "Some of these results are doubtful; see the notes after them.", "structure": {"cell": {"a": 9.974, "b": 7.11, "c": 8.897, "beta": 96.87}, "sites": [["K", "2a", 0, 0, 0], ["Mg", "2c", 0, 0, 0.5], ["Fe", "4i", 0.3853, 0, 0.7164], ["Cl", "4i", 0.2469, 0, 0.496], ["Cl", "4i", 0.3125, 0, 0.9416], ["Cl", "8j", 0.0241, 0.243, 0.7071]], "relaxed_in": "r²SCAN+U+rVV10 (U = 2.5 eV on Fe)", "before_relaxation": {"source": "a calculated one from the Alexandria database", "space_group": "C2/m", "cell": {"a": 10.541, "b": 7.19, "c": 9.231, "beta": 94.17}, "sites": [["K", "2a", 0, 0, 0], ["Mg", "2c", 0, 0, 0.5], ["Fe", "4i", 0.3742, 0, 0.7118], ["Cl", "4i", 0.2384, 0, 0.5126], ["Cl", "4i", 0.2992, 0, 0.9284], ["Cl", "8j", 0.0039, 0.2444, 0.7011]]}}, "values": {"formation_energy_eV_per_atom": -1.501, "energy_above_hull_meV_per_atom": 88, "band_gap_eV": 0.0, "states_at_fermi_level_per_eV_per_atom": 0.74, "unenhanced_sommerfeld_coefficient_mJ_per_K2_per_mol_of_atoms": 1.73, "density_g_per_cm3": 2.43, "volume_Å3_per_atom": 26.1, "magnetic_order": "ferromagnetic", "kind_of_order_is_decided_in_this_method": false, "net_moment_μB_per_formula_unit": 9.0, "dimensions_of_bonding": 3, "is_polar": false, "nearest_neighbours_Å": {"Fe–Cl": 2.21, "Mg–Cl": 2.47, "K–Cl": 3.16}, "neighbours": {"K": "6 Cl (4 at 3.16 and 2 at 3.22 Å)", "Mg": "6 Cl (2 at 2.47 and 4 at 2.52 Å) [MgCl₆ octahedron, angles 87 to 93°]", "Fe": "4 Cl (1 at 2.21, 1 at 2.26 and 2 at 2.30 Å) [FeCl₄ tetrahedron, angles 105 to 124°]", "Cl1": "1 Fe at 2.26 Å and 1 Mg at 2.47 Å", "Cl2": "1 Fe at 2.21 Å and 1 K at 3.22 Å", "Cl3": "1 Fe at 2.30 Å, 1 Mg at 2.52 Å and 1 K at 3.16 Å"}, "lowest_mixture_of_other_formulas": [{"formula": "KFeCl4", "space_group": "P2_1/c", "share_of_atoms": 0.5, "formation_energy_eV_per_atom": -1.492, "structure_is_from": "the Materials Project"}, {"formula": "FeCl2", "space_group": "C2/m", "share_of_atoms": 0.25, "formation_energy_eV_per_atom": -1.217, "structure_is_from": "the Materials Project"}, {"formula": "MgCl2", "space_group": "R-3m", "share_of_atoms": 0.25, "formation_energy_eV_per_atom": -2.155, "structure_is_from": "the Materials Project"}], "energy_above_that_mixture_meV_per_atom": 88}, "notes_on_the_results": {"notes": ["Through its 6 Cl, Mg shares corners with 6 Fe. Through its 4 Cl, Fe shares corners with 3 Mg. That count leaves out K.", "The magnetic order is undecided, since the lowest states are too close to rank with confidence.", "Occupations of the d shells' natural orbitals, out of 1 for each spin, with U = 2.5 eV on Fe: Fe, majority 1.00 × 4, 0.99 and minority 0.59, 0.17, 0.13, 0.12, 0.08.", "The electrons with a U may settle in several states, and this is the lowest that a search found in this cell.", "Its Fermi level lies about 0.1 eV above a gap of about 1.2 eV, with 1 electron between them for every 12 atoms, and less than 0.1 eV below a gap of about 1.6 eV, with 1 hole between them for every 12 atoms.", "The crystal comes out as a metal with its U, which suits insulators: a U favours moments, and an order of charges or orbitals that would open a gap can be missed."]}, "run_times": {"relaxation_and_ground_state": ["The learned potential PET-OMat, first guess at the structure, which DFT may not use (12 atoms): 8 s on 4 vCPUs (AMD EPYC).", "r²SCAN+U+rVV10 single point, 6 runs (12 atoms): from 16 s (18 k-points, spin-polarised, light settings) to 33 s (36 k-points, spin-polarised) on 4 vCPUs (Intel Xeon), summing to 2.3 min.", "r²SCAN+U+rVV10 single point, 24 runs (spin-polarised): from 6 s (12 atoms, 60 k-points, light settings) to 83 s (24 atoms, 150 k-points) on 16 vCPUs, summing to 7.5 min.", "r²SCAN+U+rVV10 search for the lowest filling of the orbitals, 2 runs (12 atoms, 9 k-points, spin-polarised, light settings): 29 s to 6.0 min each on 4 vCPUs (Intel Xeon).", "r²SCAN+U+rVV10 relaxation, 2 runs (12 atoms, spin-polarised): 30 s (147 k-points, 2 steps) and 51 s (128 k-points, 6 steps) on 16 vCPUs (Intel Xeon).", "r²SCAN+U+rVV10 single point with band energies, 2 runs (12 atoms, 300 k-points, spin-polarised): 36 s (bands at 5 k-points) and 64 s (bands at 232 k-points) on 16 vCPUs (Intel Xeon).", "Together these used 3.4 vCPU-hours."]}}